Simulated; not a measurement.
{"formula": "TiRhSn", "space_group": "Cm", "property": "electronic permittivity and Born charges", "method": {"name": "HSE06 perturbation theory, with the ions held, on the structure from r²SCAN", "program": "dft", "known_error": "In our tests of HSE06 on 19 crystals without moments, the electronic permittivity was typically 2% from the measured one, and at worst 35% too low."}, "notes": ["The indices and the reflectance, at normal incidence, hold well below the gap and above the vibrations, and the polarisability is by Clausius and Mossotti's relation. A single permittivity is a mean over directions, and the single index and the reflectance follow from the mean electronic permittivity. The principal indices are listed lowest first, and the birefringence is their spread.", "Tensors have x along a and y in the plane of a and b, and a Born tensor is that of the atom at its site's listed position, with a row for each direction of the field. An element's sites are numbered in the structure's order.", "The structure's stability wasn't tested in HSE06.", "The values leave out spin–orbit coupling.", "The remaining notes are on the crystal's structure and ground state.", "In an intermetallic compound, boride, carbide or silicide of a transition metal, the gap in r²SCAN can be too wide as well as too narrow."], "caution": "Some of these results are doubtful; see the notes after them.", "structure": {"cell": {"a": 7.623, "b": 4.558, "c": 7.379, "beta": 120.02}, "sites": [["Ti", "2a", 0, 0, 0], ["Ti", "2a", 0.0903, 0, 0.5103], ["Rh", "2a", 0.2863, 0, 0.9127], ["Rh", "2a", 0.3385, 0, 0.3526], ["Sn", "2a", 0.5549, 0, 0.7695], ["Sn", "2a", 0.6439, 0, 0.2819]], "relaxed_in": "r²SCAN", "starting_structure": "a calculated one from the Alexandria database"}, "values": {"electronic_permittivity": 21.8, "refractive_index": 4.67, "principal_refractive_indices": [4.597, 4.692, 4.73], "birefringence": 0.133, "reflectance_below_the_gap": 0.419, "electronic_polarisability_Å3_per_formula_unit": 11.6, "electronic_permittivity_tensor": [[22.3, 0, -0.3], [0, 22.0, 0], [-0.3, 0, 21.2]], "born_charges_e": [{"site": "Ti1", "mean": 3.71, "tensor": [[4.46, 0, 0.36], [0, 3.83, 0], [0.19, 0, 2.84]]}, {"site": "Ti2", "mean": 3.09, "tensor": [[2.83, 0, 0.17], [0, 3.01, 0], [0.57, 0, 3.42]]}, {"site": "Rh1", "mean": -5.18, "tensor": [[-5.58, 0, 0.02], [0, -4.52, 0], [0.17, 0, -5.46]]}, {"site": "Rh2", "mean": -5.53, "tensor": [[-5.88, 0, 0.22], [0, -5.14, 0], [-0.22, 0, -5.58]]}, {"site": "Sn1", "mean": 1.74, "tensor": [[1.37, 0, 0.09], [0, 1.43, 0], [-0.25, 0, 2.42]]}, {"site": "Sn2", "mean": 2.18, "tensor": [[2.8, 0, -0.87], [0, 1.39, 0], [-0.46, 0, 2.35]]}]}, "ground_state": {"method": "r²SCAN", "program": "dft", "energy_above_hull_meV_per_atom": 9, "magnetic_order": "none"}, "notes_on_the_results": {"notes": ["Where the gap without exact exchange is narrow or closed, as it is here, HSE06's electronic permittivity can be far off.", "The remaining notes are on the crystal's structure and ground state.", "Learned potentials relaxed some other structures of this formula and put them higher, and DFT didn't calculate them, so one may still be lower."]}, "run_times": {"this_property": ["HSE06 single point (6 atoms, 75 k-points): 27 s on 16 vCPUs (AMD EPYC).", "HSE06 DFPT permittivity and Born charges with their ground state (6 atoms, 75 k-points, further k-points of its own for the field's response): 2.5 min on 16 vCPUs (AMD EPYC).", "Together these used 46 vCPU-minutes."]}}